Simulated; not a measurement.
{"formula": "ZnTeF6", "space_group": "R-3", "property": "spin–orbit splittings at the band edges", "method": {"name": "r²SCAN with spin–orbit coupling", "program": "dft", "known_error": "In our tests on 11 semiconductors with no atom heavier than tellurium, r²SCAN's split-off energies were typically 5% under the measured ones (in Carrier and Wei, arXiv:cond-mat/0403409), while its gaps are usually too narrow, and its spin splittings have had only one test against measurement (Sakano et al., arXiv:1205.3005)."}, "notes": ["The bands, and so the gap, were made self-consistent with spin–orbit coupling, with no atom moved.", "The crystal has an inversion, which with time reversal keeps every level twofold, so no band's spins are split.", "Coordinates of k are in the reciprocal axes of the conventional cell.", "The remaining notes are on the crystal's structure and ground state.", "The gap of a halide in r²SCAN is typically 25 to 35% too narrow, by our tests.", "With spin–orbit coupling a gap in r²SCAN is usually too narrow, so it needn't be nearer the real one than the gap without."], "structure": {"cell": {"a": 5.262, "c": 14.37}, "sites": [["Zn", "3a", 0, 0, 0], ["Te", "3b", 0, 0, 0.5], ["F", "18f", 0.0064, 0.3725, 0.749]], "relaxed_in": "r²SCAN", "starting_structure": "a calculated one, made by putting other elements into a structure from the Materials Project or the Crystallography Open Database and relaxing it with the learned potential PET-OMat"}, "values": {"r²SCAN_gap_without_the_coupling_eV": 3.91, "r²SCAN_gap_with_the_coupling_eV": 3.78, "valence_top_at": "zone-boundary point k = (0, 0.5, 1)", "conduction_bottom_at": "zone-boundary point k = (0.5, 0, 0.5)", "valence_spin_splitting_meV": 0, "valence_spin_splitting_coefficient_α_eV_Å": 0, "conduction_spin_splitting_meV": 0, "conduction_spin_splitting_coefficient_α_eV_Å": 0}, "ground_state": {"method": "r²SCAN", "program": "dft", "energy_above_hull_meV_per_atom": 103, "magnetic_order": "none"}, "notes_on_the_results": {"notes": ["Without the coupling, the conduction edge at the zone-boundary point k = (0.5, 0, 0.5) has three levels within 1.47 eV. With it, the second pair of levels there lies 1.21 eV higher than the first, and the third 1.76 eV higher. The closest fit to one threefold level has a split-off energy of 809 meV. That doesn't count as a value, since levels so far apart may be unrelated, and fit by chance.", "Without the coupling, the valence edge isn't a threefold level that lies clear of the other bands, so it gets no split-off energy."]}, "run_times": {"this_property": ["r²SCAN+SOC single point with band energies (8 atoms, 98 k-points, with a search for the band edges over many further k-points): 7 s on 16 vCPUs (AMD EPYC)."]}}